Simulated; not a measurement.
{"formula": "NaLa2RuO6", "space_group": "P2_1/c", "property": "Bader charges", "method": {"name": "r²SCAN, with Bader's analysis of the density", "program": "our DFT code", "known_error": "In our tests on over 100 crystals, our DFT code's and VASP's mean charges of an element differed by 0.01 e in the median, and by about 0.3 e at most, in perchlorates, where our DFT code's match a calculation with all the electrons."}, "notes": ["A Bader charge is not an oxidation state: in a salt it's usually smaller, and in an alloy it also counts how the atoms share the space.", "Our own script averages the atoms' charges, and gives any maximum of the density on a bond between two like atoms of a non-metal or metalloid to those atoms.", "The remaining notes are on the crystal's structure and ground state.", "r²SCAN can choose the wrong magnetic order, or give one to a crystal that really has none."], "caution": "The crystal's structure or ground state is in some doubt; see the notes after the results.", "values": {"mean_charges_e": {"Na": 0.86, "La": 2.17, "Ru": 2.09, "O": -1.21}, "mean_basin_volumes_Å3": {"Na": 7.1, "La": 18.2, "Ru": 9.6, "O": 13.3}}, "structure": {"cell": {"a": 5.604, "b": 5.929, "c": 9.745, "beta": 124.61}, "sites": [["Na", "2a", 0, 0, 0], ["La", "4e", 0.2317, 0.0641, 0.7476], ["Ru", "2d", 0.5, 0, 0.5], ["O", "4e", 0.1657, 0.1759, 0.4518], ["O", "4e", 0.2692, 0.7221, 0.4393], ["O", "4e", 0.3748, 0.041, 0.2693]], "relaxed_in": "r²SCAN", "starting_structure": "a measured one from the Crystallography Open Database"}, "ground_state": {"method": "r²SCAN", "program": "our DFT code", "energy_above_hull_meV_per_atom": 0, "magnetic_order": "antiferromagnetic"}, "notes_on_the_results": {"notes": ["The remaining notes are on the crystal's structure and ground state.", "Without a U, the gap in r²SCAN of a compound with moments on an open d shell can be several times too narrow.", "The ground state leaves out spin–orbit coupling, which is strong on Ru, and can change or remove the moments, and with them the order and any gap."]}, "run_times": {"this_property": ["Our DFT code, r²SCAN single point with Bader charges (20 atoms, 150 k-points, spin-polarised): 42 s on 16 vCPUs (AMD EPYC)."]}}